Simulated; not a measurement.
{"what": "The passage of one Ti atom through monolayer 1H-WSe₂ with no defect, at 6% biaxial tension.", "series": ["Metals through monolayer 1H-WSe₂ with no defect, at 6% biaxial tension (the metal changes)", "Ti through monolayer 1H-WSe₂ with no defect, under biaxial tension (the strain changes)"], "method": "Plane-wave PAW DFT in our DFT code, with a smooth cutoff about 450 eV, Gaussian smearing of 0.01 eV, a dipole correction and a search for lower electronic states at each minimum and top. Structures, and every value that names no other method, are from r²SCAN+rVV10 on Γ alone, at its own lattice constant. The values of HSE06+rVV10, rev-vdW-DF2, RPBE are single points at those structures, and not their own minima or saddles. HSE06's rVV10 has our DFT code's own fitted damping. RPBE has no dispersion. Each value under energies includes the change that r²SCAN+rVV10 gave on a Γ-centred 3×3 k-mesh. The periodic cell is neutral, with one guest, and the sheet free-standing, with no substrate, metal film or field. Energies are static, with no zero-point or thermal terms, and with collinear spin and no spin–orbit coupling.", "search": "The learned potential PET-MAD-S 1.6 proposed the structures: it dropped the atom on up to ten spots of each face (or of one, where they're alike) and put it at 16 random places in the sheet, all within 2.6 Å of the cell's middle, and relaxed 6 ways through, of which 2 had their minima relaxed in DFT. The minima and tops given here were then relaxed in r²SCAN+rVV10, with every atom free and the cell fixed, the tops by a climbing elastic band. The atom was also dropped on any of the usual sites that those lacked in r²SCAN+rVV10 itself. The path is the lowest over all those hops, which may be joined through copies by symmetry. Hops that looked far lower than the highest weren't climbed. No path was tried on which the atom stays behind in place of one of the sheet's, so a lower route may exist. The landings and the path were chosen on the coarser k-mesh. In choosing the deepest minimum, one more within 0.15 eV of the lowest was also compared on the finer one.", "lab_check": "The barriers are unchecked, as we found no measured one for a metal's passage through a known opening. Against related measurements, mostly on supported sheets or bulk crystals, r²SCAN+rVV10 missed two of our marks. Taking a top under the free atom's energy plus 0.3 eV as passable, it gave 4 of 5 reported outcomes (3 of them inferred with DFT's help), but not the only one that was blocked, Au at bilayer silica. For K on graphene it gave a binding 46% (0.46 eV) stronger, and a height just over 7% lower, than those on graphite, against marks of 25% and 7%. It met our marks on 6 bond lengths in graphene's holes (1.2% off on average; 4 are EXAFS fits of N-doped carbon powders) and on adatoms' sites and magnetism (5 of 6 right, but not Co's site).", "known_errors": "The search can miss a lower path or minimum. A second one, with other random starts and twice the effort, moved 5 of 58 random cases' barriers by over 0.1 eV: one down by 0.4 eV (53%), and four up by 8 to 14%. Another learned potential led DFT to a barrier over 0.1 eV lower in 2 of 27 (by 4 to 5%), and to such a deeper minimum in 1 of 28 (by 7% of its binding). Cells about twice as large moved 10 barriers by 0.05 eV on average (1.5% of their mean, but 45% of the smallest), and their binding energies by up to 7%, though the cases that depend most on the k-mesh weren't among them. In 4 cases VASP, on the same structures, differed by up to 0.02 eV in the barrier (at most 8%) and up to 0.13 eV in the binding energy (29% of that one).", "definitions": "A minimum counts if the guest has pulled none of the sheet's atoms from its place, or else only where no other was found. A landing is the lowest such one that an atom dropped from that side relaxed into, which can lie within the sheet, or at which the proposed paths stopped at over 2.2 Å from the middle on that side, if the way from there has the same top. A barrier is the path's top over that landing, so it leaves out the energy to get away again afterwards. The binding energy is the free atom's and the empty sheet's, less that of the deepest minimum that counts, which needn't lie on the path. A height is over the sheet's middle plane, as that lies about the atom. The solid metal is hcp Ti.", "doubts": ["Some of these results are doubtful; see the notes after them."], "empty_sheet": {"cell": "W27Se54", "unstrained_lattice_constant_A": 3.299, "faces_are_alike": true, "widest_straight_channel_radius_to_the_nuclei_A": 2.02, "cell_moment_muB": {"r²SCAN+rVV10": 0.0, "HSE06+rVV10": 0.0, "rev-vdW-DF2": 0.0, "RPBE": 0.0}, "highest_filled_and_lowest_empty_level_from_the_upper_vacuum_eV": {"r²SCAN+rVV10": [-5.33, -4.56], "HSE06+rVV10": [-5.57, -4.47]}}, "free_atom_moment_muB": {"r²SCAN+rVV10": 4.0, "HSE06+rVV10": 2.0, "rev-vdW-DF2": 3.47, "RPBE": 3.67}, "outcome": "A trap lies on the path, out of which the atom has to climb about 2.3 eV in r²SCAN+rVV10, more than the barrier from above. The highest hop stays outside the sheet, on one face, so the crossing itself is easier than the barrier. In r²SCAN+rVV10 the cell's moment is 2 μB at the upper landing and 4 at the top, so the barrier assumes that the spin changes freely on the way. In its deepest minimum the guest has opened a bond of the sheet, and pushed one W 1.7 Å from its site. That minimum still counts, as each atom keeps at least half of its bonds.", "energies": {"barrier_from_above_eV": {"r²SCAN+rVV10": 0.51, "HSE06+rVV10": 0.59, "rev-vdW-DF2": 0.48, "RPBE": 0.44}, "binding_energy_eV": {"r²SCAN+rVV10": 4.8, "HSE06+rVV10": 5.07, "rev-vdW-DF2": 4.86, "RPBE": 3.96}, "top_over_the_free_atom_eV": {"r²SCAN+rVV10": -1.76, "HSE06+rVV10": -1.75, "rev-vdW-DF2": -1.74, "RPBE": -1.13}, "top_over_the_deepest_minimum_eV": {"r²SCAN+rVV10": 3.04, "HSE06+rVV10": 3.32, "rev-vdW-DF2": 3.12, "RPBE": 2.83}, "deepest_minimum_over_the_solid_metal_eV": {"r²SCAN+rVV10": 0.08}, "top_over_the_solid_metal_eV": {"r²SCAN+rVV10": 3.12}}, "agreement": {"barrier_from_above": "The 4 functionals span 0.15 eV (29% of r²SCAN+rVV10's value), and agree on the sign.", "binding_energy": "The 4 functionals span 1.11 eV (23% of r²SCAN+rVV10's value), and agree on the sign.", "top_over_the_free_atom": "The 4 functionals span 0.63 eV (36% of r²SCAN+rVV10's value), and agree on the sign."}, "landing_from_above": {"height_A": 2.99, "nearest_neighbours_A": {"Se": [2.56, 2.56, 2.56], "W": [2.97]}, "guest_hirshfeld_moment_muB": 2.01, "guest_bader_charge_e": 1.19, "largest_move_of_a_sheet_atom_A": 0.09, "cell_moment_muB": {"r²SCAN+rVV10": 2.0, "HSE06+rVV10": 2.0, "rev-vdW-DF2": 2.0, "RPBE": 2.0}, "about_the_moments": "On the finer k-mesh r²SCAN+rVV10 gives the cell 2.22 μB, so these moments, and the splitting of any levels, come partly from the coarser one.", "highest_filled_and_lowest_empty_level_from_the_upper_vacuum_eV": {"r²SCAN+rVV10": [-4.15, -3.97], "HSE06+rVV10": [-4.24, -3.81]}}, "deepest_minimum": {"height_A": 0.0, "nearest_neighbours_A": {"Se": [2.54, 2.54, 2.69, 2.69, 2.81, 2.81], "W": [2.61, 2.69, 2.94]}, "guest_hirshfeld_moment_muB": 0.16, "guest_bader_charge_e": 1.42, "sheet_bonds_opened": ["Se–W from 2.58 to 4.42 Å", "Se–W from 2.58 to 4.42 Å"], "sheet_bonds_made": ["Se–W from 4.34 to 2.69 Å", "Se–W from 4.34 to 2.69 Å"], "largest_move_of_a_sheet_atom_A": 1.71, "cell_moment_muB": {"r²SCAN+rVV10": 0.0, "HSE06+rVV10": 0.0, "rev-vdW-DF2": 0.0, "RPBE": 0.0}, "highest_filled_and_lowest_empty_level_from_the_upper_vacuum_eV": {"r²SCAN+rVV10": [-5.26, -4.7], "HSE06+rVV10": [-5.56, -4.54]}}, "top_of_the_path": {"height_A": 3.11, "nearest_neighbours_A": {"Se": [2.46, 2.46], "W": [3.3]}, "guest_hirshfeld_moment_muB": 2.34, "guest_bader_charge_e": 1.06, "largest_move_of_a_sheet_atom_A": 0.16, "cell_moment_muB": {"r²SCAN+rVV10": 4.0, "HSE06+rVV10": 4.0, "rev-vdW-DF2": 4.0, "RPBE": 4.0}, "about_the_moments": "On the finer k-mesh r²SCAN+rVV10 gives the cell 3.56 μB, so these moments, and the splitting of any levels, come partly from the coarser one.", "highest_filled_and_lowest_empty_level_from_the_upper_vacuum_eV": {"r²SCAN+rVV10": [-4.28, -4.16], "HSE06+rVV10": [-4.39, -4.08]}, "energy_of_bending_the_sheet_alone_eV": 0.21}, "path": {"about": "From above to below, in r²SCAN+rVV10, without the finer mesh. Energies count from the landing from above, and the images' include the smearing's entropy.", "steps": [{"minimum_eV": 0.0, "height_A": 2.99, "nearest_neighbours_A": {"Se": [2.56, 2.56, 2.56], "W": [2.97]}}, {"hop": "climbed", "top_eV": 0.6, "images_height_A": [2.99, 3.07, 3.11, 2.97, 2.53], "images_eV": [0.0, 0.26, 0.6, 0.52, 0.28], "images_cell_moment_muB": [2.0, 2.0, 4.0, 4.0, 4.0]}, {"minimum_eV": 0.28, "height_A": 2.53, "nearest_neighbours_A": {"Se": [2.42, 2.42, 2.42], "W": [3.23, 3.23, 3.23]}}, {"hop": "climbed", "top_eV": 0.5, "images_height_A": [2.53, 1.89, 1.35, 0.71, 0.15, 0.0], "images_eV": [0.28, 0.5, -0.15, -0.52, -1.51, -1.68], "images_cell_moment_muB": [4.0, 4.0, 0.0, 0.0, 0.0, 0.0]}, {"minimum_eV": -1.68, "height_A": 0.0, "nearest_neighbours_A": {"W": [2.48, 2.48, 2.48], "Se": [2.59, 2.59, 2.59, 2.59, 2.59, 2.59]}}, {"hop": "a copy of another by symmetry", "top_eV": 0.5, "images_height_A": [-0.0, -0.15, -0.71, -1.35, -1.89, -2.53], "images_eV": [-1.68, -1.51, -0.52, -0.15, 0.5, 0.28], "images_cell_moment_muB": [0.0, 0.0, 0.0, 0.0, 4.0, 4.0]}, {"minimum_eV": 0.28, "height_A": -2.53, "nearest_neighbours_A": {"Se": [2.42, 2.42, 2.42], "W": [3.23, 3.23, 3.23]}}, {"hop": "a copy of another by symmetry", "top_eV": 0.6, "images_height_A": [-2.53, -2.97, -3.11, -3.07, -2.99], "images_eV": [0.28, 0.52, 0.6, 0.26, 0.0], "images_cell_moment_muB": [4.0, 4.0, 4.0, 2.0, 2.0]}, {"minimum_eV": 0.0, "height_A": -2.99, "nearest_neighbours_A": {"Se": [2.56, 2.56, 2.56], "W": [2.97]}}]}, "structures": {"about": "Cartesian positions in Å, from r²SCAN+rVV10, of the guest and of 24 of the sheet's atoms about its way.", "cell": [[15.737, 9.086, 0.0], [-15.737, 9.086, 0.0], [0.0, 0.0, 17.0]], "empty": ["W 3.50 2.02 0.00", "Se -3.50 4.04 1.60", "Se -3.50 4.04 -1.60", "W 0.00 2.02 0.00", "Se 1.75 1.01 1.60", "Se 1.75 1.01 -1.60", "W -1.75 5.05 0.00", "Se 0.00 4.04 1.60", "Se 0.00 4.04 -1.60", "W 1.75 5.05 0.00", "Se 3.50 4.04 1.60", "Se 3.50 4.04 -1.60", "W 0.00 -4.04 0.00", "W -1.75 -1.01 0.00", "Se 0.00 -2.02 1.60", "Se 0.00 -2.02 -1.60", "W 1.75 -1.01 0.00", "Se 3.50 -2.02 1.60", "Se 3.50 -2.02 -1.60", "Se -3.50 -2.02 1.60", "Se -3.50 -2.02 -1.60", "W -3.50 2.02 0.00", "Se -1.75 1.01 1.60", "Se -1.75 1.01 -1.60"], "landing_from_above": ["Ti 0.00 2.02 3.04", "W 3.55 2.06 0.01", "Se -3.54 4.06 1.61", "Se -3.52 4.05 -1.60", "W 0.00 2.02 0.07", "Se 1.82 0.97 1.58", "Se 1.76 1.00 -1.54", "W -1.81 5.08 0.01", "Se 0.00 4.12 1.58", "Se 0.00 4.05 -1.54", "W 1.81 5.08 0.01", "Se 3.54 4.06 1.61", "Se 3.52 4.05 -1.60", "W 0.00 -4.05 0.00", "W -1.74 -1.08 0.01", "Se 0.00 -2.06 1.61", "Se 0.00 -2.05 -1.60", "W 1.75 -1.08 0.01", "Se 3.52 -2.05 1.60", "Se 3.50 -2.03 -1.60", "Se -3.52 -2.05 1.60", "Se -3.50 -2.03 -1.60", "W -3.56 2.06 0.01", "Se -1.82 0.97 1.58", "Se -1.76 1.01 -1.54"], "deepest_minimum": ["Ti -0.31 -0.34 0.00", "W 3.45 1.95 0.00", "Se -3.47 4.27 1.68", "Se -3.47 4.27 -1.68", "W -0.02 2.33 0.00", "Se 1.66 0.93 1.54", "Se 1.66 0.93 -1.54", "W -1.73 5.19 0.00", "Se 0.00 4.22 1.66", "Se 0.00 4.22 -1.66", "W 1.73 5.10 0.00", "Se 3.44 3.98 1.60", "Se 3.44 3.98 -1.60", "W 0.16 -4.12 0.00", "W -3.24 -0.18 0.00", "Se 0.35 -2.16 1.64", "Se 0.35 -2.16 -1.64", "W 2.14 -1.24 0.00", "Se 3.77 -2.16 1.68", "Se 3.77 -2.16 -1.68", "Se -3.76 -2.10 1.62", "Se -3.76 -2.10 -1.62", "W -3.44 2.43 0.00", "Se -1.77 1.23 1.63", "Se -1.77 1.23 -1.63"], "top_of_the_path": ["Ti -0.01 0.83 3.12", "W 3.58 2.05 -0.03", "Se -3.54 4.05 1.60", "Se -3.51 4.07 -1.61", "W 0.00 1.98 0.03", "Se 1.90 0.98 1.57", "Se 1.78 1.02 -1.57", "W -1.77 5.04 0.03", "Se 0.00 4.00 1.63", "Se 0.00 4.02 -1.54", "W 1.76 5.04 0.03", "Se 3.54 4.05 1.60", "Se 3.51 4.07 -1.60", "W 0.00 -4.03 0.04", "W -1.79 -1.03 -0.01", "Se 0.00 -1.95 1.63", "Se 0.00 -2.03 -1.58", "W 1.79 -1.03 -0.01", "Se 3.53 -2.03 1.59", "Se 3.51 -2.04 -1.61", "Se -3.53 -2.03 1.59", "Se -3.51 -2.04 -1.61", "W -3.59 2.06 -0.03", "Se -1.91 0.98 1.57", "Se -1.78 1.02 -1.57"]}, "notes_on_the_results": {"doubts": ["The finer k-mesh moved r²SCAN+rVV10's barrier from 0.60 to 0.51 eV, so it probably depends on the cell's size too. On that mesh the guest leaves a band partly filled, which at this coverage costs an energy that a lone atom wouldn't pay."]}, "run_times": ["relaxation with r²SCAN+rVV10 in our DFT code (3 atoms): 8 s on 8 vCPUs (AMD EPYC).", "starting structures, relaxed by the learned potential PET-MAD-S 1.6 (81 atoms): 40 s on 4 vCPUs (AMD EPYC).", "r²SCAN+rVV10 relaxations in our DFT code, with searches for lower electronic states, 13 runs (81 to 82 atoms): 154 to 1,882 s each on 16 vCPUs (AMD EPYC, Intel Xeon).", "a search for resting places and paths, by the learned potential PET-MAD-S 1.6 (82 atoms): 648 s on 8 vCPUs (AMD EPYC).", "r²SCAN+rVV10 climbing elastic band in our DFT code, with a search for lower electronic states at its top, 4 runs (82 atoms): 1,213 to 5,168 s each on 16 vCPUs (AMD EPYC, Intel Xeon).", "single points in our DFT code, with searches for lower electronic states, by r²SCAN+rVV10, rev-vdW-DF2, RPBE, 6 runs (1 to 82 atoms): 459 to 3,723 s each on 16 vCPUs (AMD EPYC, Intel Xeon, Intel Xeon Platinum 8259CL).", "HSE06+rVV10 single point in our DFT code, started from r²SCAN+rVV10's, with searches for lower electronic states, 4 runs (1 to 82 atoms): 15 to 104 s each on one H100.", "single points in our DFT code, with searches for lower electronic states, by r²SCAN+rVV10 (81 atoms): 222 s on 16 vCPUs (AMD EPYC).", "r²SCAN+rVV10 single points of the free atom in our DFT code, from 2 starts of its spin, with searches for lower electronic states (1 atoms): 104 s on 8 vCPUs (AMD EPYC).", "rev-vdW-DF2 single points of the free atom in our DFT code, from 2 starts of its spin, with searches for lower electronic states (1 atoms): 72 s on 8 vCPUs (AMD EPYC).", "RPBE single points of the free atom in our DFT code, from 2 starts of its spin, with searches for lower electronic states (1 atoms): 42 s on 8 vCPUs (AMD EPYC).", "HSE06+rVV10 single points of the free atom in our DFT code, from 2 starts of its spin, with searches for lower electronic states (1 atoms): 213 s on 8 vCPUs (AMD EPYC).", "HSE06+rVV10 single point in our DFT code, started from r²SCAN+rVV10's, with searches for lower electronic states (81 atoms): 50 s on one H200.", "r²SCAN+rVV10 relaxation of the solid metal in our DFT code (2 atoms): 10 s on 8 vCPUs (AMD EPYC)."]}